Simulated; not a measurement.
{"formula": "Fe2Co5Ni", "space_group": "I4/mmm", "property": "plasma frequency and Fermi velocity", "method": {"name": "r²SCAN", "program": "The DFT code and BoltzTraP2 26.3.1", "known_error": "In our tests on 28 metals, its plasma frequencies missed the measured ones by 13% in the median and were mostly too high, most of all in the magnets Fe and FeSn, at 1.7 and 2.6 times the measured."}, "notes": ["BoltzTraP2 interpolated the bands from 550 irreducible k-points. The sums over the Fermi surface are at 300 K, without spin–orbit coupling. The plasma frequency is Drude's, unscreened. All electrons are taken to have one mean free path λ, which isn't calculated. Correlations that make electrons heavier are left out.", "These are the figures of the magnetic order that is given, and can change much with that order.", "The remaining notes are on the crystal's structure and ground state.", "r²SCAN puts the magnetic metals Cr, Fe and Co too low in energy beside many of their compounds, so one that has been made can seem unstable, most of all where that element is among its competing phases.", "r²SCAN can give a metal moments that are too large, or that the real one lacks, and can choose the wrong order."], "structure": {"cell": {"a": 4.98, "c": 7.103}, "sites": [["Fe", "4c", 0, 0.5, 0], ["Co", "2a", 0, 0, 0], ["Co", "8f", 0.25, 0.25, 0.25], ["Ni", "2b", 0, 0, 0.5]], "relaxed_in": "r²SCAN", "starting_structure": "a calculated one from the Alexandria database"}, "values": {"plasma_frequency_eV": 6.9, "rms_fermi_velocity_1e5_m_per_s": 6.2, "resistivity_times_mean_free_path_1e-16_ohm_m2": 8.25, "lowest_plasma_frequency_eV": 6.85, "highest_plasma_frequency_eV": 7.01, "resistivity_times_mean_free_path_along_best_axis_1e-16_ohm_m2": 7.92, "resistivity_times_mean_free_path_along_worst_axis_1e-16_ohm_m2": 8.42, "spin_polarisation_of_current_percent": 57}, "ground_state": {"method": "r²SCAN", "program": "dft", "energy_above_hull_meV_per_atom": 87, "magnetic_order": "ferromagnetic"}, "notes_on_the_results": {"notes": ["The plasma frequency is 6.85 eV in the ab plane and 7.01 along c, with a root mean square of 6.90.", "The resistivity times λ is 8.42 × 10⁻¹⁶ Ω m² in the ab plane and 7.92 along c, with a harmonic mean of 8.25.", "The mean plasma frequency is 6.12 eV for the majority spin and 3.21 eV for the minority spin, which add in squares. In these sums the two spins have 0.13 and 0.40 states per eV and atom, with root-mean-square velocities of 11.2 and 3.30 × 10⁵ m/s. With one relaxation time, the current's spin polarisation is 57%, in favour of the majority spin."]}, "run_times": {"this_property": ["r²SCAN single point with band energies, 6 runs (8 atoms, 10×10×10 k-mesh, spin-polarised): from 16 s (bands at 84 k-points) to 22 s (bands at 320 k-points) on 16 vCPUs (AMD EPYC), summing to 1.9 min.", "BoltzTraP2, band interpolation and Boltzmann transport, 3 runs (8 atoms, 16 bands): from 31 s (196 irreducible k-points) to 40 s (550 irreducible k-points) on 4 vCPUs (Intel Xeon), summing to 1.8 min.", "Together these used 38 vCPU-minutes."]}}